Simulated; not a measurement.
{"formula": "Lu2ZrO5", "space_group": "Cmcm", "property": "shifts of the vibrations at Γ with pressure", "method": {"name": "harmonic modes at Γ, from force constants by perturbation theory in r²SCAN, in cells with 2% less and more volume, with the shape and atoms relaxed", "program": "The DFT code, with our own scripts for the modes and their slopes", "known_error": "In our tests on 14 insulators without moments, half of 62 measured slopes, all under 10 cm⁻¹ per GPa, were met within 0.4, and nine in ten within 1.1."}, "notes": ["A Grüneisen parameter is −d ln ν/d ln V, and a slope is that times the frequency over the bulk modulus, both at zero pressure and 0 K.", "In our tests, two codes' Grüneisen parameters differed by up to 0.15 for lines above 170 cm⁻¹, and mostly by up to 0.4 for those from 90 to 150, and none under 90 was compared. For a line near 90 cm⁻¹ that pressure softens fast, they were −5.9 and −4.4.", "Polar modes are taken at their transverse frequencies.", "The remaining notes are on the crystal's structure and ground state.", "The gap in r²SCAN is typically 20 to 30% too narrow, by our tests."], "structure": {"cell": {"a": 4.059, "b": 10.937, "c": 10.772}, "sites": [["Lu", "8f", 0, 0.1397, 0.0641], ["Zr", "4c", 0, 0.8201, 0.25], ["O", "4c", 0, 0.2556, 0.25], ["O", "8f", 0, 0.0481, 0.6182], ["O", "8f", 0, 0.2948, 0.5828]], "relaxed_in": "r²SCAN", "starting_structure": "a calculated one, made by putting other elements into a structure from the Materials Project or the Crystallography Open Database and relaxing it with the learned potential PET-OMat"}, "values": {"highest_mode_slope_cm-1_per_GPa": 5.9, "highest_mode_gruneisen_parameter": 1.31, "least_gruneisen_parameter_of_modes_from_50_cm-1": -5.1, "modes": [{"frequency_cm-1": 83, "symmetry": "Au", "allowed_in": "neither Raman nor infrared", "gruneisen_parameter": 0.3, "slope_cm-1_per_GPa": 0.2, "kinetic_energy_and_motion": "Lu 90%"}, {"frequency_cm-1": 86, "symmetry": "B1u", "allowed_in": "infrared", "gruneisen_parameter": 1.2, "slope_cm-1_per_GPa": 0.6, "kinetic_energy_and_motion": "Lu 89%"}, {"frequency_cm-1": 91, "symmetry": "B1g", "allowed_in": "Raman", "gruneisen_parameter": -0.1, "slope_cm-1_per_GPa": 0.0, "kinetic_energy_and_motion": "Lu 48%, Zr 41%"}, {"frequency_cm-1": 109, "symmetry": "B2g", "allowed_in": "Raman", "gruneisen_parameter": -5.1, "slope_cm-1_per_GPa": -3.5, "kinetic_energy_and_motion": "O 53%, Lu 47%"}, {"frequency_cm-1": 112, "symmetry": "Ag", "allowed_in": "Raman", "gruneisen_parameter": 0.9, "slope_cm-1_per_GPa": 0.7, "kinetic_energy_and_motion": "Lu 48%, Zr 42%"}, {"frequency_cm-1": 115, "symmetry": "B3g", "allowed_in": "Raman", "gruneisen_parameter": 0.8, "slope_cm-1_per_GPa": 0.6, "kinetic_energy_and_motion": "Lu 95%"}, {"frequency_cm-1": 134, "symmetry": "B1g", "allowed_in": "Raman", "gruneisen_parameter": 0.2, "slope_cm-1_per_GPa": 0.1, "kinetic_energy_and_motion": "Lu 42%, O 29%, Zr 29%"}, {"frequency_cm-1": 136, "symmetry": "B2g", "allowed_in": "Raman", "gruneisen_parameter": -2.3, "slope_cm-1_per_GPa": -1.9, "kinetic_energy_and_motion": "Lu 51%, O 49%"}, {"frequency_cm-1": 137, "symmetry": "B2u", "allowed_in": "infrared", "gruneisen_parameter": 1.5, "slope_cm-1_per_GPa": 1.3, "kinetic_energy_and_motion": "Lu 92%"}, {"frequency_cm-1": 139, "symmetry": "Ag", "allowed_in": "Raman", "gruneisen_parameter": 1.4, "slope_cm-1_per_GPa": 1.2, "kinetic_energy_and_motion": "Lu 98%"}, {"frequency_cm-1": 143, "symmetry": "B3u", "allowed_in": "infrared", "gruneisen_parameter": 1.4, "slope_cm-1_per_GPa": 1.3, "kinetic_energy_and_motion": "Zr 72%, Lu 24%"}, {"frequency_cm-1": 181, "symmetry": "B3g", "allowed_in": "Raman", "gruneisen_parameter": 1.73, "slope_cm-1_per_GPa": 2.0, "kinetic_energy_and_motion": "Lu 92%"}, {"frequency_cm-1": 186, "symmetry": "Au", "allowed_in": "neither Raman nor infrared", "gruneisen_parameter": -2.87, "slope_cm-1_per_GPa": -3.4, "kinetic_energy_and_motion": "O 95%"}, {"frequency_cm-1": 190, "symmetry": "B1g", "allowed_in": "Raman", "gruneisen_parameter": -1.97, "slope_cm-1_per_GPa": -2.4, "kinetic_energy_and_motion": "O 68%, Zr 27%"}, {"frequency_cm-1": 206, "symmetry": "B2u", "allowed_in": "infrared", "gruneisen_parameter": 1.62, "slope_cm-1_per_GPa": 2.1, "kinetic_energy_and_motion": "Zr 56%, Lu 26%, O 18%"}, {"frequency_cm-1": 218, "symmetry": "B3g", "allowed_in": "Raman", "gruneisen_parameter": 1.17, "slope_cm-1_per_GPa": 1.6, "kinetic_energy_and_motion": "Zr 69%, O 23%"}, {"frequency_cm-1": 223, "symmetry": "B3u", "allowed_in": "infrared", "gruneisen_parameter": -1.82, "slope_cm-1_per_GPa": -2.5, "kinetic_energy_and_motion": "O 92%"}, {"frequency_cm-1": 235, "symmetry": "B1u", "allowed_in": "infrared", "gruneisen_parameter": 1.74, "slope_cm-1_per_GPa": 2.6, "kinetic_energy_and_motion": "O 38%, Lu 31%, Zr 30%; stretches Lu–O"}, {"frequency_cm-1": 241, "symmetry": "Ag", "allowed_in": "Raman", "gruneisen_parameter": 1.63, "slope_cm-1_per_GPa": 2.5, "kinetic_energy_and_motion": "Lu 48%, Zr 31%, O 22%"}, {"frequency_cm-1": 270, "symmetry": "B1u", "allowed_in": "infrared", "gruneisen_parameter": 1.53, "slope_cm-1_per_GPa": 2.6, "kinetic_energy_and_motion": "O 76%, Zr 18%; stretches Lu–O"}, {"frequency_cm-1": 301, "symmetry": "B2u", "allowed_in": "infrared", "gruneisen_parameter": 1.3, "slope_cm-1_per_GPa": 2.5, "kinetic_energy_and_motion": "O 93%; stretches Lu–O"}, {"frequency_cm-1": 330, "symmetry": "B1u", "allowed_in": "infrared", "gruneisen_parameter": 1.82, "slope_cm-1_per_GPa": 3.8, "kinetic_energy_and_motion": "O 65%, Zr 31%; stretches Lu–O and Zr–O"}, {"frequency_cm-1": 342, "symmetry": "Ag", "allowed_in": "Raman", "gruneisen_parameter": 1.14, "slope_cm-1_per_GPa": 2.5, "kinetic_energy_and_motion": "O 82%"}, {"frequency_cm-1": 356, "symmetry": "B3g", "allowed_in": "Raman", "gruneisen_parameter": 1.4, "slope_cm-1_per_GPa": 3.1, "kinetic_energy_and_motion": "O 95%; stretches Lu–O"}, {"frequency_cm-1": 378, "symmetry": "B2u", "allowed_in": "infrared", "gruneisen_parameter": 0.91, "slope_cm-1_per_GPa": 2.1, "kinetic_energy_and_motion": "O 81%, Zr 18%"}, {"frequency_cm-1": 394, "symmetry": "B3g", "allowed_in": "Raman", "gruneisen_parameter": 1.21, "slope_cm-1_per_GPa": 3.0, "kinetic_energy_and_motion": "O 98%; stretches Lu–O"}, {"frequency_cm-1": 395, "symmetry": "Ag", "allowed_in": "Raman", "gruneisen_parameter": 1.52, "slope_cm-1_per_GPa": 3.8, "kinetic_energy_and_motion": "O 88%; stretches Zr–O and Lu–O"}, {"frequency_cm-1": 407, "symmetry": "B3u", "allowed_in": "infrared", "gruneisen_parameter": 3.15, "slope_cm-1_per_GPa": 8.1, "kinetic_energy_and_motion": "O 90%; stretches Zr–O and Lu–O"}, {"frequency_cm-1": 426, "symmetry": "Ag", "allowed_in": "Raman", "gruneisen_parameter": 1.01, "slope_cm-1_per_GPa": 2.7, "kinetic_energy_and_motion": "O 100%"}, {"frequency_cm-1": 428, "symmetry": "B2u", "allowed_in": "infrared", "gruneisen_parameter": 1.74, "slope_cm-1_per_GPa": 4.7, "kinetic_energy_and_motion": "O 91%; stretches Zr–O"}, {"frequency_cm-1": 429, "symmetry": "B1g", "allowed_in": "Raman", "gruneisen_parameter": 2.91, "slope_cm-1_per_GPa": 7.8, "kinetic_energy_and_motion": "O 94%; stretches Zr–O"}, {"frequency_cm-1": 430, "symmetry": "B1u", "allowed_in": "infrared", "gruneisen_parameter": 1.47, "slope_cm-1_per_GPa": 4.0, "kinetic_energy_and_motion": "O 99%; stretches Lu–O"}, {"frequency_cm-1": 461, "symmetry": "B3g", "allowed_in": "Raman", "gruneisen_parameter": 1.42, "slope_cm-1_per_GPa": 4.1, "kinetic_energy_and_motion": "O 97%; stretches Zr–O"}, {"frequency_cm-1": 473, "symmetry": "B1u", "allowed_in": "infrared", "gruneisen_parameter": 1.19, "slope_cm-1_per_GPa": 3.5, "kinetic_energy_and_motion": "O 98%; stretches Zr–O and Lu–O"}, {"frequency_cm-1": 479, "symmetry": "B3g", "allowed_in": "Raman", "gruneisen_parameter": 1.09, "slope_cm-1_per_GPa": 3.3, "kinetic_energy_and_motion": "O 91%; stretches Lu–O"}, {"frequency_cm-1": 483, "symmetry": "Ag", "allowed_in": "Raman", "gruneisen_parameter": 1.09, "slope_cm-1_per_GPa": 3.3, "kinetic_energy_and_motion": "O 99%; stretches Lu–O"}, {"frequency_cm-1": 500, "symmetry": "Au", "allowed_in": "neither Raman nor infrared", "gruneisen_parameter": 2.2, "slope_cm-1_per_GPa": 6.9, "kinetic_energy_and_motion": "O 95%; stretches Lu–O"}, {"frequency_cm-1": 547, "symmetry": "B2u", "allowed_in": "infrared", "gruneisen_parameter": 0.85, "slope_cm-1_per_GPa": 2.9, "kinetic_energy_and_motion": "O 96%; stretches Lu–O"}, {"frequency_cm-1": 548, "symmetry": "B3u", "allowed_in": "infrared", "gruneisen_parameter": 1.9, "slope_cm-1_per_GPa": 6.5, "kinetic_energy_and_motion": "O 98%; stretches Lu–O and Zr–O"}, {"frequency_cm-1": 552, "symmetry": "B2g", "allowed_in": "Raman", "gruneisen_parameter": 1.89, "slope_cm-1_per_GPa": 6.5, "kinetic_energy_and_motion": "O 98%; stretches Lu–O"}, {"frequency_cm-1": 581, "symmetry": "B1g", "allowed_in": "Raman", "gruneisen_parameter": 1.75, "slope_cm-1_per_GPa": 6.4, "kinetic_energy_and_motion": "O 99%; stretches Lu–O"}, {"frequency_cm-1": 598, "symmetry": "B1u", "allowed_in": "infrared", "gruneisen_parameter": 1.65, "slope_cm-1_per_GPa": 6.2, "kinetic_energy_and_motion": "O 98%; stretches Lu–O and Zr–O"}, {"frequency_cm-1": 699, "symmetry": "B2u", "allowed_in": "infrared", "gruneisen_parameter": 1.33, "slope_cm-1_per_GPa": 5.8, "kinetic_energy_and_motion": "O 98%; stretches Zr–O and Lu–O"}, {"frequency_cm-1": 714, "symmetry": "B3g", "allowed_in": "Raman", "gruneisen_parameter": 1.29, "slope_cm-1_per_GPa": 5.8, "kinetic_energy_and_motion": "O 90%; stretches Zr–O and Lu–O"}, {"frequency_cm-1": 721, "symmetry": "Ag", "allowed_in": "Raman", "gruneisen_parameter": 1.31, "slope_cm-1_per_GPa": 5.9, "kinetic_energy_and_motion": "O 98%; stretches Zr–O and Lu–O"}], "bulk_modulus_GPa": 159, "percent_change_of_axes_for_1_percent_of_volume": {"a": 0.35, "b": 0.31, "c": 0.35}}, "ground_state": {"method": "r²SCAN", "program": "dft", "energy_above_hull_meV_per_atom": 37, "magnetic_order": "none"}, "notes_on_the_results": {"notes": ["A separate calculation of its harmonic spectrum, by frozen waves, found no imaginary mode at its own wavevectors."]}, "run_times": {"this_property": ["r²SCAN relaxation in a fixed cell, 6 runs (16 atoms, 180 k-points): from 11 s (1 step) to 30 s (5 steps) on 16 vCPUs (AMD EPYC), summing to 1.9 min.", "r²SCAN DFPT Γ-point phonons with their ground state, 3 runs (16 atoms, 48 k-points): 30 to 36 s each on 16 vCPUs (AMD EPYC), summing to 1.7 min.", "Together these used 57 vCPU-minutes."]}}